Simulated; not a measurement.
{"property": "segregation of a dopant, solute or vacancy to a planar fault", "host": "Pt", "host_structure": "fcc", "fault": "intrinsic stacking fault on (1 1 1)", "guest": "Ru on a site of Pt", "series": ["Guests on sites of Pt at the intrinsic stacking fault on (1 1 1) in fcc Pt"], "definition": "A segregation energy is that of the cell with the guest at a site, less that with it at the reference, 12.6 Å from the fault's middle. A negative one means that the fault binds the guest.", "method": "r²SCAN, with plane waves and PAW, in a fixed periodic cell of 132 sites, in which the faults lie 25 Å apart and the guest 9.7 Å from its images. The learned potential PET-MAD, which knows no charge, relaxed 15 starts, with the guest or its neighbours pushed off each site. r²SCAN relaxed every atom, from each ideal site, keeping each start's symmetry. The plane waves faded out smoothly about a cutoff of 570 eV, with Gaussian smearing of 0.2 eV, and energies are taken to zero width. It was relaxed on 4×4×1 k-points, and its energy is on 7×7×2. The DFT code's search for lower electronic states ran on each final structure, on the coarser mesh, and included magnetic ones. PBEsol and RPBE repeated the main sites as single points on r²SCAN's structures, at 360 and 360 eV. The structures were scaled by 0.994 for PBEsol and 1.013 for RPBE, which brings the pure host to that functional's own volume. There is no spin–orbit coupling, and no vibration or temperature. Neighbours are listed out to 3.40 Å, or to 1.22 times the nearest one's distance if that is more.", "known_errors": "No segregation energy has been checked directly. The changes that they imply in an intrinsic fault's energy missed their check against four measured alloys of Cu and Ag, with 5 to 10% of solute: all fell, as measured, but the median error was 75% (8 mJ/m²), and the three of Cu fell too far. Wider or longer cells, or denser k-meshes, moved the energies of ten substitutional solutes in nonmagnetic elemental metals by 0.005 eV (5%) on average, and at most by 0.02. Larger cells weren't tried in compounds. A search with three times the starts and no symmetry changed one of 13 cases drawn at random, none of them an interstitial, by over 0.01 eV. That was Ni in TiN, by 0.06, which can leave its site in several directions. A metal's expansion is an estimate, corrected by the finer mesh's stress and a guessed stiffness, and can differ by 0.05 Å from its relaxed structure's.", "doubts": ["Some of these results are doubtful; see the notes after them."], "segregation_energy_on_the_site_nearest_the_fault's_middle_eV": {"r2SCAN": -0.003, "PBEsol": 0.014, "RPBE": 0.017}, "agreement": "A method is within 0.01 of zero, so the sign is unsure. They span 0.02, or 176% of their mean size.", "lowest_site_near_the_fault": {"height_ang": -5.73, "segregation_energy_eV": {"r2SCAN": -0.023, "PBEsol": -0.028, "RPBE": -0.027}}, "sites": [{"height_ang": -1.17, "segregation_energy_eV": {"r2SCAN": -0.003, "PBEsol": 0.014, "RPBE": 0.017}, "r2SCAN": {"without_the_guest": {"stacking": "hexagonal", "neighbours_ang": "6 Pt at 2.787, 3 Pt at 2.806, 3 Pt at 2.832", "bader_charge_e": -0.01}, "neighbours_ang": "6 Pt at 2.765, 3 Pt at 2.773, 3 Pt at 2.792", "move_off_the_site_ang": 0.01, "bader_charge_e": 0.6, "moment_muB": 1.75, "segregation_on_the_coarser_mesh_eV": 0.008}}, {"height_ang": -3.46, "segregation_energy_eV": {"r2SCAN": -0.012, "PBEsol": 0.005, "RPBE": 0.006}, "r2SCAN": {"without_the_guest": {"stacking": "cubic", "neighbours_ang": "3 Pt at 2.781, 6 Pt at 2.787, 3 Pt at 2.806", "bader_charge_e": 0.01}, "neighbours_ang": "3 Pt at 2.757, 6 Pt at 2.762, 3 Pt at 2.770", "move_off_the_site_ang": 0.02, "bader_charge_e": 0.62, "moment_muB": 1.71, "segregation_on_the_coarser_mesh_eV": -0.02}}, {"height_ang": -5.73, "segregation_energy_eV": {"r2SCAN": -0.023, "PBEsol": -0.028, "RPBE": -0.027}, "r2SCAN": {"without_the_guest": {"stacking": "cubic", "neighbours_ang": "6 Pt at 2.783, 6 Pt at 2.787", "bader_charge_e": 0.0}, "neighbours_ang": "3 Pt at 2.746, 3 Pt at 2.756, 6 Pt at 2.762", "move_off_the_site_ang": 0.01, "bader_charge_e": 0.6, "moment_muB": 1.55, "segregation_on_the_coarser_mesh_eV": -0.04}}, {"height_ang": -10.28, "segregation_energy_eV": {"r2SCAN": 0.003}, "r2SCAN": {"without_the_guest": {"stacking": "cubic", "neighbours_ang": "12 Pt at 2.787", "bader_charge_e": 0.0}, "neighbours_ang": "6 Pt at 2.755, 6 Pt at 2.763", "move_off_the_site_ang": 0.0, "bader_charge_e": 0.6, "moment_muB": 1.58, "segregation_on_the_coarser_mesh_eV": 0.002}}, {"height_ang": -12.56, "role": "the reference", "stands_at_eV": 0.0, "r2SCAN": {"without_the_guest": {"stacking": "cubic", "neighbours_ang": "12 Pt at 2.787", "bader_charge_e": 0.0}, "neighbours_ang": "6 Pt at 2.755, 6 Pt at 2.763", "move_off_the_site_ang": 0.0, "bader_charge_e": 0.6, "moment_muB": 1.58}}], "change_in_the_fault's_energy_for_each_percent_of_those_sites_mJ_per_m2": {"about": "It's an estimate for dilute guests spread at random, with no segregation. One part sums the energies on the 6 atomic planes of Pt nearest the fault, and is uncertain by about 0.7, from the reference alone. The other is from the fault's own stress, as each per cent changes the lattice by −0.022%, taken as alike along all axes.", "r2SCAN": -2.7, "its_parts": {"from_the_sites": -1.8, "from_the_lattice": -0.9}}, "relaxation_volume_at_the_reference_from_the_cell's_pressure_r2SCAN_ang3": -1.0, "clean_fault_r2SCAN": {"energy_mJ_per_m2": 336, "expansion_along_the_normal_ang": 0.08, "volume_for_each_site_ang3": 15.36}, "perfect_crystal_r2SCAN": {"space_group": "Fm-3m (225)", "unstrained_cell_to_which_the_indices_refer": {"a_ang": 3.942, "b_ang": 3.942, "c_ang": 3.942, "alpha": 90.0, "beta": 90.0, "gamma": 90.0}, "bulk_modulus_at_fixed_shape_and_sites_GPa": 271}, "structures_r2SCAN": {"about": "The atoms are those nearest the guest, in Å from it, with z along the fault's normal.", "cell_ang": [[8.361, -4.827, 0.0], [0.0, 9.655, 0.0], [0.0, 0.0, 25.116]], "at_a_height_of_-1.17_ang": ["Ru 0.000 0.000 0.000", "Pt 1.380 2.396 -0.011", "Pt 2.765 -0.003 -0.011", "Pt -1.385 -2.393 -0.011", "Pt 1.385 -2.393 -0.011", "Pt -2.765 -0.003 -0.011", "Pt -1.380 2.396 -0.011", "Pt 1.378 0.796 -2.271", "Pt 0.000 -1.591 -2.271", "Pt -1.378 0.796 -2.271", "Pt 1.388 0.801 2.287", "Pt 0.000 -1.602 2.287", "Pt -1.388 0.801 2.287", "Pt -2.794 -1.613 2.316", "Pt 2.794 -1.613 2.316", "Pt 0.000 3.226 2.316", "Pt -2.801 -1.617 -2.310", "Pt 2.801 -1.617 -2.310", "Pt 0.000 3.235 -2.310", "Pt 0.000 0.000 4.602", "Pt 4.177 2.411 -0.016", "Pt 0.000 -4.823 -0.016", "Pt -4.177 2.411 -0.016", "Pt -1.394 -0.805 -4.557", "Pt 0.000 1.610 -4.557", "Pt 1.394 -0.805 -4.557", "Pt 2.774 3.215 -2.311", "Pt 4.171 0.795 -2.311", "Pt -1.397 -4.010 -2.311", "Pt 1.397 -4.010 -2.311"], "at_the_reference": ["Ru 0.000 0.000 0.000", "Pt 1.379 0.796 -2.249", "Pt -1.379 -0.796 2.249", "Pt 1.379 -0.796 2.249", "Pt 0.000 -1.592 -2.249", "Pt 0.000 1.592 2.249", "Pt -1.379 0.796 -2.249", "Pt 1.381 2.393 0.000", "Pt 2.763 0.000 0.000", "Pt -1.381 -2.393 0.000", "Pt 1.381 -2.393 0.000", "Pt -2.763 0.000 0.000", "Pt -1.381 2.393 0.000", "Pt 2.800 1.617 2.277", "Pt -2.800 -1.617 -2.277", "Pt 0.000 -3.233 2.277", "Pt 2.800 -1.617 -2.277", "Pt -2.800 1.617 2.277", "Pt 0.000 3.233 -2.277", "Pt -4.172 -0.796 2.272", "Pt 2.775 3.215 -2.272", "Pt -2.775 -3.215 2.272", "Pt 4.172 0.796 -2.272", "Pt -1.397 -4.011 -2.272", "Pt 2.775 -3.215 2.272", "Pt 1.397 -4.011 -2.272", "Pt 4.172 -0.796 2.272", "Pt -4.172 0.796 -2.272", "Pt -1.397 4.011 2.272", "Pt -2.775 3.215 -2.272"]}, "notes_on_the_results": {"doubts": ["In PBEsol the largest moments at the main sites are 0, 0, 0 and 0 μB, unlike r²SCAN's, so its energies are of another magnetic state.", "In RPBE the largest moments at the main sites are 0, 0.19, 0 and 0 μB, unlike r²SCAN's, so its energies are of another magnetic state."]}, "run_times": ["r²SCAN relaxation of the perfect crystal, in the DFT code (1 atoms): 16 s on 8 vCPUs (AMD EPYC).", "r²SCAN relaxation of a fault, with single points of it and of the perfect crystal, in the DFT code (11 atoms): 445 s on 16 vCPUs (AMD EPYC).", "a search of a guest's sites and forms on the learned potential PET-MAD (132 atoms): 144 s on 16 vCPUs (Intel Xeon).", "r²SCAN runs of the wide cell without a guest, in the DFT code, 2 runs (132 atoms): 113 to 540 s each on 16 vCPUs (AMD EPYC, Intel Xeon 6975P-C).", "r²SCAN relaxation and single point of a guest at one site, in the DFT code, 3 runs (132 atoms): 4,612 to 8,690 s each on 16 vCPUs (AMD EPYC).", "r²SCAN relaxation and single point of a guest at one site, in the DFT code, 2 runs (132 atoms): 215 to 222 s each on one H100.", "PBEsol search for the perfect crystal's volume, in the DFT code (1 atoms): 5 s on 8 vCPUs (AMD EPYC).", "PBEsol single points on r²SCAN's structures, in the DFT code, 4 runs (132 atoms): 866 to 1,691 s each on 16 vCPUs (Intel Xeon, Intel Xeon 6975P-C).", "RPBE search for the perfect crystal's volume, in the DFT code (1 atoms): 5 s on 8 vCPUs (AMD EPYC).", "RPBE single points on r²SCAN's structures, in the DFT code, 4 runs (132 atoms): 908 to 2,921 s each on 16 vCPUs (AMD EPYC 9755, Intel Xeon)."]}